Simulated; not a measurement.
{"formula": "HfZr2TiN", "space_group": "P4/mmm", "property": "orbital make-up of the electronic states", "method": {"name": "r²SCAN, with Löwdin's projections of the states", "program": "our DFT code", "known_error": "In our tests on 61 crystals, our DFT code and VASP agreed within 0.05 eV on a centre and 1 point on a share nine times in ten, but another choice of orbitals often changes a share by 10 to 60% of itself, and typically moves a centre by 0.1 eV, or by 0.3 for an early metal's d and 0.7 for a metal's p."}, "notes": ["Our DFT code projects the states on free atoms' orbitals, made orthogonal by Löwdin's method, and our own script averages over energy, so counts and shares are approximate.", "A shell's centre is the mean energy of the middle 80% of its filled states, over all its element's atoms, and its marks are the means around their 10% and 90% points. Its count includes its share of the bonds, so a formally empty shell has one too.", "What a shell has below the lowest energy that is counted, as in the 2s bands of N, O and F, is left out, so its count can be short.", "Energies are from the Fermi level, and states are counted down to −12 eV. A shell may have gaps between its marks, so its centre is a mean and needn't be a level. Weight in a distant band can pull a mark far out, and the centre too.", "Densities of states are of both spins, and are converged to about 5%, except beside narrow peaks and in dips. Those at the Fermi level are averaged over about 0.1 eV, so beside a steep edge they take in its tail.", "The rest of the states lies in shells that aren't named, such as most elements' outer s, or in no orbital, as between the atoms. Most metals' empty p shells aren't projected on, so their neighbours' counts and shares take in part of that weight.", "These states are calculated without spin–orbit coupling, which would split Hf 5d.", "The remaining notes are on the crystal's structure and ground state.", "r²SCAN can give a metal moments that are too large, or that the real one lacks, and can choose the wrong order."], "values": {"filled_shells": {"Hf 5d": {"electrons_per_atom": 2.8, "centre_eV": -1.87, "lower_mark_eV": -5.0, "upper_mark_eV": -0.4}, "Zr 4d": {"electrons_per_atom": 3.0, "centre_eV": -1.72, "lower_mark_eV": -4.9, "upper_mark_eV": -0.4}, "Ti 3d": {"electrons_per_atom": 2.7, "centre_eV": -0.9, "lower_mark_eV": -2.1, "upper_mark_eV": -0.2}, "N 2p": {"electrons_per_atom": 4.1, "centre_eV": -4.77, "lower_mark_eV": -6.1, "upper_mark_eV": -3.1}}, "states_at_the_fermi_level_per_eV_per_atom": 0.58, "mean_states_per_eV_per_atom_in_ranges_from_the_fermi_level": {"−1.5 to 0 eV": 1.03, "−0.3 to 0 eV": 0.85, "0 to 0.3 eV": 0.57, "0 to 1.5 eV": 0.83}, "shares_at_the_fermi_level_percent": {"Ti 3d": 35, "Zr 4d": 30, "Hf 5d": 14, "N 2p": 1, "the rest": 21}, "states_at_the_fermi_level_per_eV_per_atom_of_its_element": {"Hf 5d": 0.4, "Zr 4d": 0.43, "Ti 3d": 1.02, "N 2p": 0.026}}, "structure": {"cell": {"a": 4.53, "c": 4.399}, "sites": [["Hf", "1a", 0, 0, 0], ["Zr", "2e", 0, 0.5, 0.5], ["Ti", "1c", 0.5, 0.5, 0], ["N", "1b", 0, 0, 0.5]], "relaxed_in": "r²SCAN", "starting_structure": "a calculated one from the Alexandria database"}, "ground_state": {"method": "r²SCAN", "program": "our DFT code", "energy_above_hull_meV_per_atom": 90, "magnetic_order": "antiferromagnetic"}, "notes_on_the_results": {"notes": ["Within 1.5 eV of the Fermi level the density of states, per eV and atom and averaged over about 0.1 eV, is highest (1.28) at +1.40 eV. Within 1.5 eV of the Fermi level it is lowest (0.56) at +0.10 eV."]}, "run_times": {"this_property": ["Our DFT code, r²SCAN single point with density of states (10 atoms, 8×8×8 k-mesh, 15×15×15 k-mesh for the density of states, spin-polarised): 53 s on 16 vCPUs (Intel Xeon)."]}}